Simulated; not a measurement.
{"formula": "Ba2MgNpO6", "space_group": "Fm-3m", "property": "magnetic ground state among collinear orders", "method": {"name": "r²SCAN", "program": "dft", "known_error": "On compounds of Ce, Yb and the actinides in our tests, it told rightly whether a magnet has a net moment or is an antiferromagnet in 29 of 41, and gave moments to 30 of 43 that have no magnetic order."}, "notes": ["The moments are spins alone, and a site's is that within a sphere whose radius is about 0.4 of its atom's shortest bond.", "The values with spin–orbit coupling rest on a further run, with no atom moved and the spins started along c. All the others leave it out. A small change in an actinide's spin doesn't show that the coupling matters little.", "A partly filled 5f shell has several states in r²SCAN, and a calculation can end in one that is up to 0.1 eV per atom above the lowest, with another gap and another ranking of the magnetic orders.", "The moments on neptunium are the spins alone, without the orbital moment, which opposes the spin and is usually as large or larger. The real moments on neptunium, and their order, may be quite different, or they may vanish.", "r²SCAN puts the filled 5f levels of neptunium too high and the empty ones too low, so the real gap may be much wider than r²SCAN's, as it was by 1.5 to 2 eV in our tests of three dioxides.", "With spin–orbit coupling a gap in r²SCAN is usually too narrow, so it needn't be nearer the real one than the gap without."], "caution": "Some of these results are doubtful; see the notes after them.", "structure": {"cell": {"a": 8.355}, "sites": [["Ba", "8c", 0.25, 0.25, 0.25], ["Mg", "4a", 0, 0, 0], ["Np", "4b", 0.5, 0.5, 0.5], ["O", "24e", 0.2528, 0, 0]], "relaxed_in": "r²SCAN", "starting_structure": "a calculated one from the Alexandria database"}, "values": {"magnetic_order": "antiferromagnetic", "kind_of_order_is_decided_in_this_method": true, "net_moment_μB_per_formula_unit": 0.0, "site_moments_μB": {"Np": [1.01, -1.01], "O": [0.04, -0.04]}, "with_spin_orbit": {"sizes_of_spin_moments_μB": {"Np": 0.94}}, "without_it_on_the_same_k_points": {"sizes_of_spin_moments_μB": {"Np": 1.01}}, "list_of_orders": [{"order": "the ground state's order (spins opposed in 2/3 of the Np–Np pairs at 5.91 Å)", "energy_meV_per_magnetic_atom": -0.7}, {"order": "spins opposed in half of the Np–Np pairs at 5.91 Å", "energy_meV_per_magnetic_atom": -0.6}, {"order": "parallel spins", "energy_meV_per_magnetic_atom": 0}, {"order": "no moments", "energy_meV_per_magnetic_atom": 647}]}, "ground_state": {"method": "r²SCAN", "program": "dft", "energy_above_hull_meV_per_atom": 0}, "notes_on_the_results": {"notes": ["By their coarse meshes of k-points, the list's energies can be several meV off.", "The lowest orders that were compared lie within 1 meV per magnetic atom of each other, so in this method the crystal would order only below about 10 K, if at all, unless other pairs of spins couple more strongly.", "Spins are opposed in 2/3 of the Np–Np pairs at 5.91 Å and in none at 8.35 Å. The spins form alternating (100) layers, 4.2 Å apart.", "This is the lowest state found from four collinear starts. The list's distances and energies, per Np, are from rougher runs with fewer k-points, on the structure relaxed from parallel spins. With the full k-points, and relaxed only where that promised a gain, this state lies 0.9 meV per Np below parallel spins. Relaxing this order promised next to no gain, so its structure is the one to which the parallel start relaxed. In the list, the state at +647 is a metal."]}}